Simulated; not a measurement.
{"formula": "CaMnSi", "space_group": "P4/nmm", "property": "relaxed structure and formation energy", "method": {"name": "r²SCAN", "program": "dft", "known_error": "On alloys and other crystals with few anions or none in our tests, it missed measured formation enthalpies by 0.05 eV per atom and volumes by 1.5% on average."}, "notes": ["The hull is built from a list of measured and predicted phases of these elements, in the same method. Most of those were relaxed by a learned potential and then loosely by DFT, which in a few left the potential's cell as it was.", "In our tests the cohesive energies of 22 transition metals missed by 0.4 eV per atom on average, and a compound carries its elements' errors in proportion.", "The formation energy is relative to fcc Ca, antiferromagnetic δ-Mn (lower in r²SCAN than its usual form) and diamond Si.", "Our list of phases has no other structure of this formula, so none was compared.", "Its gap is called direct or indirect in the zone of the magnetic cell, which is twice as large as the crystal's primitive cell and folds its bands.", "r²SCAN can choose the wrong magnetic order, or give one to a crystal that really has none."], "caution": "Some of these results are doubtful; see the notes after them.", "values": {"formation_energy_eV_per_atom": -0.524, "energy_above_hull_meV_per_atom": 0, "cohesive_energy_eV_per_atom": 3.85, "band_gap_eV": 0.12, "gap_is_direct": false, "least_direct_gap_eV": 0.14, "density_g_per_cm3": 3.29, "volume_Å3_per_atom": 20.74, "magnetic_order": "antiferromagnetic", "kind_of_order_is_decided_in_this_method": true, "net_moment_μB_per_formula_unit": 0.0, "dimensions_of_bonding": 3, "is_polar": false, "nearest_neighbours_Å": {"Mn–Si": 2.57, "Ca–Si": 3.09}, "neighbours": {"Ca": "5 Si (4 at 3.09 and 1 at 3.24 Å), 4 Mn at 3.15 Å and 4 Ca at 3.80 Å [1 more Si at 3.83 Å]", "Mn": "4 Si at 2.57 Å, 4 Mn at 2.97 Å and 4 Ca at 3.15 Å", "Si": "4 Mn at 2.57 Å and 5 Ca (4 at 3.09 and 1 at 3.24 Å) [1 more Ca at 3.83 Å]"}, "lowest_mixture_of_other_formulas": [{"formula": "Ca2Si", "space_group": "Pnma", "share_of_atoms": 0.5, "formation_energy_eV_per_atom": -0.544, "structure_is_from": "the Materials Project"}, {"formula": "Mn5Si3", "space_group": "P6_3/mcm", "share_of_atoms": 0.444, "formation_energy_eV_per_atom": -0.378, "structure_is_from": "the Materials Project"}, {"formula": "Mn", "share_of_atoms": 0.056}], "energy_above_that_mixture_meV_per_atom": -84}, "measured": ["Measured at an unlisted temperature: a = 4.181 Å and c = 7.143 Å (Dascoulidou et al., Zeitschrift für anorganische und allgemeine Chemie 624, 119, 1998; COD 1539683). The relaxed volume is 0.3% smaller. In the measured cell, the relaxed fractional coordinates put every atom within 0.03 Å of its measured place.", "The measured magnetic order is antiferromagnetic, by neutron diffraction (Welter et al., Solid State Communications, 1996).", "The measured ordered moment of its Mn atoms is about 3.3 μB, by neutron diffraction (Welter et al., Solid State Communications, 1996).", "The measured Néel temperature is about 360 K, by neutron diffraction (Welter et al., Solid State Communications, 1996).", "The measured direction of the moments is along c, by neutron diffraction (Welter et al., Solid State Communications, 1996).", "A real order can be non-collinear, or repeat over a longer distance than any of the few arrangements that are calculated.", "An ordered moment that is measured by neutrons includes the orbital part, and in an antiferromagnet is lowered by zero-point fluctuations of the spins, while a calculated one is the spin within a sphere.", "Measured: volume 20.82 Å³/atom (diffraction).", "Measured: volume 20.81 Å³/atom (diffraction)."], "structure": {"origin_choice": 2, "cell": {"a": 4.198, "c": 7.062}, "sites": [["Ca", "2c", 0.25, 0.25, 0.3326], ["Mn", "2a", 0.75, 0.25, 0], ["Si", "2c", 0.25, 0.25, 0.7908]], "relaxed_in": "r²SCAN", "before_relaxation": {"source": "a measured one from the Crystallography Open Database", "space_group": "P4/nmm", "origin_choice": 2, "cell": {"a": 4.181, "c": 7.143}, "sites": [["Ca", "2c", 0.25, 0.25, 0.3364], ["Mn", "2a", 0.75, 0.25, 0], ["Si", "2c", 0.25, 0.25, 0.7882]]}}, "notes_on_the_results": {"notes": ["DFT reaches this structure both by itself and after a learned potential has taken the relaxation's first steps. No distortion of lower symmetry was looked for, except any that an order of spins or orbitals brings, so the crystal may be unstable against one.", "Calculated moments can open a gap as narrow as this crystal's in one that is really a metal, as r²SCAN's do in TaSe₂, though a real gap may also be wider."]}, "run_times": {"relaxation_and_ground_state": ["r²SCAN single point, 11 runs (spin-polarised): from 11 s (6 atoms, 72 k-points) to 28 s (6 atoms, 640 k-points) on 4 vCPUs (AMD EPYC), summing to 3.0 min.", "r²SCAN single point, 4 runs (12 atoms, spin-polarised, light settings): from 10 s (192 k-points) to 23 s (200 k-points) on 16 vCPUs, summing to 61 s.", "r²SCAN relaxation, 3 runs (spin-polarised): from 26 s (6 atoms, 294 k-points, 4 steps) to 85 s (6 atoms, 384 k-points, 11 steps) on 16 vCPUs (AMD EPYC), summing to 2.5 min.", "r²SCAN relaxation (6 atoms, 128 k-points, spin-polarised, 5 steps): 39 s on 4 vCPUs (AMD EPYC).", "r²SCAN single point with band energies, 3 runs (12 atoms, 243 k-points, spin-polarised): from 7 s (bands at 5 k-points) to 13 s (bands at 12 k-points) on 16 vCPUs, summing to 31 s.", "Together these used 79 vCPU-minutes."]}}